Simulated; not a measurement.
{"formula": "Cu2BeSiTe4", "space_group": "I-42m", "property": "Seebeck coefficient against doping and temperature", "of": {"carriers": "holes"}, "method": {"name": "Boltzmann equation at a constant relaxation time, on r²SCAN's bands with spin–orbit coupling and without rVV10", "program": "The DFT code and BoltzTraP2 26.3.1", "known_error": "In our tests on 18 doped crystals with gaps under 1 eV in r²SCAN, it missed 76 measured coefficients by 24 μV/K in the median, and nine in ten by under 100."}, "notes": ["BoltzTraP2 interpolated the bands from 169 k-points that symmetry leaves distinct, and misses further points near the edges by about 1 meV.", "Each mass is that of one parabolic band with as many holes and the same conductivity or Seebeck coefficient. Those are of the holes alone, and count the undoped crystal's own among them.", "The values without an axis are for grains of all orientations side by side.", "While one sign of carrier conducts, the coefficient depends on how the relaxation time changes with energy, and not on its length. The second set of values has scattering in proportion to the density of states, which in doped crystals missed measurements by more, nearly always falling short, and sometimes had the wrong sign.", "Doping only moves the Fermi level in the static crystal's bands, which is crude at 10²¹ per cm³. Phonon drag and polarons are left out, and whether the crystal can be so doped or so heated isn't calculated.", "The remaining notes are on the crystal's structure and ground state.", "The ground state's two gaps alone don't show whether spin–orbit coupling has inverted the bands.", "r²SCAN+rVV10 puts Cu's and Ag's filled d levels too high, so such a compound's gap is typically 0.6 to 1.1 eV too narrow, and can close.", "With spin–orbit coupling a gap in r²SCAN+rVV10 is usually too narrow, unless the bands are inverted, so it needn't be nearer the real one than the gap without."], "caution": "Some of these results are doubtful; see the notes after them.", "structure": {"cell": {"a": 5.786, "c": 11.838}, "sites": [["Cu", "4d", 0, 0.5, 0.25], ["Be", "2a", 0, 0, 0], ["Si", "2b", 0, 0, 0.5], ["Te", "8i", 0.244, 0.244, 0.1245]], "relaxed_in": "r²SCAN+rVV10", "starting_structure": "a calculated one, made by putting other elements into a structure from the Materials Project or the Crystallography Open Database and relaxing it with the learned potential PET-OMat"}, "values": {"net_doping_per_cm3": [1e+18, 1e+19, 1e+20, 1e+21], "seebeck_coefficient_microvolt_per_K": {"300 K": [288, 177, 93, 34], "600 K": [-5, 201, 163, 69], "900 K": [-14, 58, 204, 102]}, "seebeck_coefficient_with_scattering_by_density_of_states_microvolt_per_K": {"300 K": [211, 72, 37, 6], "600 K": [9, 106, 70, 12], "900 K": [-19, 15, 89, 22]}, "seebeck_coefficient_by_axis_microvolt_per_K": {"a": {"300 K": [277, 170, 94, 35], "600 K": [-38, 183, 164, 72], "900 K": [-53, 20, 202, 106]}, "c": {"300 K": [319, 196, 92, 33], "600 K": [94, 245, 162, 64], "900 K": [116, 168, 210, 93]}}, "conductivity_over_relaxation_time_1e18_per_ohm_m_s": {"300 K": [0.094, 0.73, 5.8, 46], "600 K": [0.57, 0.81, 5.6, 45], "900 K": [2.0, 2.0, 5.6, 43]}, "conductivity_over_relaxation_time_by_axis_1e18_per_ohm_m_s": {"a": {"300 K": [0.1, 0.78, 5.9, 48], "600 K": [0.64, 0.86, 5.8, 47], "900 K": [2.3, 2.2, 5.7, 45]}, "c": {"300 K": [0.072, 0.63, 5.6, 43], "600 K": [0.43, 0.71, 5.4, 41], "900 K": [1.4, 1.5, 5.2, 39]}}, "undoped_seebeck_coefficient_microvolt_per_K": {"300 K": -49, "600 K": -43, "900 K": -22}, "undoped_seebeck_coefficient_with_scattering_by_density_of_states_microvolt_per_K": {"300 K": 106, "600 K": -13, "900 K": -23}, "undoped_seebeck_coefficient_by_axis_microvolt_per_K": {"a": {"300 K": -66, "600 K": -75, "900 K": -61}, "c": {"300 K": 8, "600 K": 58, "900 K": 110}}, "undoped_conductivity_over_relaxation_time_1e18_per_ohm_m_s": {"300 K": 0.039, "600 K": 0.58, "900 K": 2.0}, "undoped_conductivity_over_relaxation_time_by_axis_1e18_per_ohm_m_s": {"a": {"300 K": 0.045, "600 K": 0.65, "900 K": 2.3}, "c": {"300 K": 0.028, "600 K": 0.42, "900 K": 1.4}}, "undoped_carriers_of_each_sign_per_cm3": {"300 K": 2.1e+17, "600 K": 3.9e+18, "900 K": 1.6e+19}, "fermi_level_below_the_valence_band_top_eV": {"300 K": [-0.03, 0.04, 0.17, 0.45], "600 K": [-0.06, -0.01, 0.14, 0.44], "900 K": [-0.07, -0.04, 0.1, 0.41]}, "conductivity_mass_in_electron_masses": {"300 K": [0.33, 0.39, 0.49, 0.61], "600 K": [0.44, 0.45, 0.5, 0.62], "900 K": [0.5, 0.51, 0.53, 0.65]}, "seebeck_mass_in_electron_masses": {"300 K": [0.29, 0.37, 0.71, 1.1], "600 K": [0.54, 0.57, 0.75, 1.2], "900 K": [0.75, 0.75, 0.84, 1.2]}, "highest_power_factor_over_relaxation_time_1e10_W_per_m_K2_s": {"300 K": 5.4, "600 K": 22, "900 K": 45}, "doping_at_that_power_factor_per_cm3": {"300 K": 1e+21, "600 K": 1e+21, "900 K": 1e+21}, "seebeck_coefficient_at_that_power_factor_microvolt_per_K": {"300 K": 34, "600 K": 69, "900 K": 102}, "with_a_coefficient_of_at_least_100_microvolt_per_K": {"highest_power_factor_over_relaxation_time_1e10_W_per_m_K2_s": {"300 K": 4.7, "600 K": 19}, "doping_at_that_power_factor_per_cm3": {"300 K": 8e+19, "600 K": 4e+20}, "seebeck_coefficient_at_that_power_factor_microvolt_per_K": {"300 K": 101, "600 K": 101}}, "gap_of_these_bands_eV": 0.16}, "ground_state": {"method": "r²SCAN+rVV10", "program": "dft", "energy_above_hull_meV_per_atom": 33, "magnetic_order": "none"}, "notes_on_the_results": {"notes": ["The undoped crystal's own electrons and holes change the coefficient by 10 μV/K or more up to 10¹⁸ per cm³ at 300 K, up to 10¹⁹ at 600 K and up to 10²⁰ at 900 K, and the second set's often at heavier doping and lower temperature too. Those values, of which some even have their sign reversed, hang on the gap, and on giving electrons and holes the same relaxation time. r²SCAN usually makes a gap too narrow. HSE06 gives these bands a gap of 0.64 eV.", "The bands have a gap of 0.16 eV, against a gap of 0.33 eV without spin–orbit coupling.", "Within 0.3 eV of their top, the valence bands have maxima at Γ (one valley) and at Γ (one valley, 0.16 eV lower).", "The undoped values hang on the gap, and the coefficient above all on the assumption that electrons and holes have the same relaxation time. At 300 K the two sets disagree even in its sign, so the bands alone don't settle it.", "The highest power factor is sought among the dopings of 10¹⁷ to 10²¹ per cm³ that give the coefficient the carriers' own sign, and leave the Fermi level within 0.5 eV of the gap. At 300, 600 and 900 K it is still rising at one of those limits. At 300 and 600 K its coefficient is under 100 μV/K in size, so the carriers' own conduction of heat would leave a poor thermoelectric."]}, "run_times": {"this_property": ["r²SCAN single point, 2 runs (8 atoms): 6 s (75 k-points) and 17 s (200 k-points) on 4 vCPUs.", "r²SCAN single point with band energies, 2 runs (8 atoms, 147 k-points): 9 s (bands at 7 k-points) and 18 s (bands at 71 k-points) on 4 vCPUs.", "r²SCAN+SOC single point with band energies, 4 runs (8 atoms, 5×5×5 k-mesh): from 12 s (bands at 27 k-points) to 37 s (bands at 106 k-points) on 16 vCPUs (AMD EPYC), summing to 92 s.", "BoltzTraP2, band interpolation and Boltzmann transport (8 atoms, 14 bands, 169 irreducible k-points): 11 s on 4 vCPUs (Intel Xeon).", "BoltzTraP2, band interpolation and search for valleys (8 atoms, 14 bands, 169 irreducible k-points): 8 s on 4 vCPUs (Intel Xeon).", "Together these used 29 vCPU-minutes."]}}